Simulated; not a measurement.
{"formula": "Rb3Ti3O(PO4)3(P2O7)", "space_group": "Pca2_1", "property": "the band gap in LAK, TASK, mTASK or HLE17, semilocal stand-ins for a hybrid", "method": {"name": "a meta-GGA made for gaps, starting from the crystal as relaxed in r²SCAN", "program": "VASP 6.6.1", "settings": {"functional": "LAK"}, "run_in": "LAK", "in_general": "Each meta-GGA is self-consistent on the ground state's structure and magnetic order, without spin–orbit coupling. Against measured gaps, our mean signed errors for s–p semiconductors and for insulators over 4.5 eV were: TASK +0.1 and −0.5 eV, mTASK +0.4 and +0.5, LAK −0.2 and −2.4, HLE17 −0.3 and −1.7, and r²SCAN −0.6 and −2.5. All were low for oxides with empty d shells, and TASK averaged −0.7 in oxides and fluorides. VASP gives the levels, and our own scripts find the band edges. Any check in GPAW calls Libxc through a wrapper of our own for LAK and HLE17, and makes some of its PAW files afresh."}, "structure": {"cell": {"a": 18.358, "b": 6.316, "c": 14.847}, "sites": [["Rb", "4a", 0.1486, 0.1321, 0], ["Rb", "4a", 0.1534, 0.1291, 0.5536], ["Rb", "4a", 0.176, 0.1513, 0.2785], ["Ti", "4a", 0.0444, 0.7439, 0.1528], ["Ti", "4a", 0.0514, 0.7441, 0.3897], ["Ti", "4a", 0.1476, 0.7524, 0.7811], ["P", "4a", 0.0025, 0.2457, 0.4204], ["P", "4a", 0.0101, 0.755, 0.6236], ["P", "4a", 0.1024, 0.2547, 0.7775], ["P", "4a", 0.2225, 0.641, 0.1284], ["P", "4a", 0.2269, 0.6437, 0.4373], ["O", "4a", 0.0164, 0.7587, 0.0198], ["O", "4a", 0.0285, 0.759, 0.5236], ["O", "4a", 0.0358, 0.4407, 0.1469], ["O", "4a", 0.0393, 0.0562, 0.1481], ["O", "4a", 0.0487, 0.4408, 0.3974], ["O", "4a", 0.0509, 0.0558, 0.3958], ["O", "4a", 0.0537, 0.2527, 0.8612], ["O", "4a", 0.0593, 0.2512, 0.6895], ["O", "4a", 0.067, 0.7594, 0.8627], ["O", "4a", 0.0705, 0.7481, 0.2696], ["O", "4a", 0.0818, 0.762, 0.6781], ["O", "4a", 0.1477, 0.7469, 0.117], ["O", "4a", 0.1509, 0.4527, 0.7795], ["O", "4a", 0.1546, 0.0645, 0.7805], ["O", "4a", 0.1556, 0.755, 0.4124], ["O", "4a", 0.2112, 0.7593, 0.8881], ["O", "4a", 0.2219, 0.4058, 0.1316], ["O", "4a", 0.2277, 0.4089, 0.4316], ["O", "4a", 0.2341, 0.7237, 0.5405], ["O", "4a", 0.2358, 0.7554, 0.7039]], "relaxed_in": "r²SCAN", "starting_structure": "a measured one from the Crystallography Open Database"}, "values": {"band_gap_in_LAK_in_eV": 3.16, "excess_of_the_least_direct_gap_over_the_band_gap_in_LAK_in_eV": 0.05}, "notes_on_the_results": {"notes": ["Band gap in LAK, by VASP, on the structure that r²SCAN gave: 3.16 eV, indirect, from Γ to a point near k = (0, 0.33, 0). The least direct gap is 3.21 eV, at Γ. Here k is in the reciprocal axes of the conventional cell.", "Band gap in r²SCAN itself, by our DFT code in the ground state: 3.07 eV, indirect, from Γ to a point near k = (0, 0.33, 0)."]}, "run_times": {"this_calculation": ["VASP, LAK ground state and band-edge search (124 atoms, 6 k-points): 2.2 h on 60 vCPUs (Intel Xeon)."]}}